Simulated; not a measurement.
{"formula": "Rb2Tm2PuS6", "space_group": "C2/m", "property": "magnetic ground state among collinear orders", "method": {"name": "r²SCAN+rVV10", "program": "our DFT code", "known_error": "On compounds of Ce, Yb and the actinides in our tests, it told rightly whether a magnet has a net moment or is an antiferromagnet in 29 of 41, and gave moments to 30 of 43 that have no magnetic order."}, "notes": ["The moments are spins alone, and a site's is that within a sphere whose radius is about 0.4 of its atom's shortest bond.", "A label such as S1 counts that element's sites, in the structure's order.", "Tm is calculated as trivalent, with its 4f electrons held in the core, so their moment and levels are left out. Its PAW file is pslibrary's, regenerated with an added f projector that was set by agreement with VASP.", "Tm's empty 4f level may really lie below the conduction band, and narrow the gap.", "A partly filled 5f shell has several states in r²SCAN, and a calculation can end in one that is up to 0.1 eV per atom above the lowest, with another gap and another ranking of the magnetic orders.", "The moments on plutonium are the spins alone, without the orbital moment, which opposes the spin and is usually as large or larger. The real moments on plutonium, and their order, may be quite different, or they may vanish.", "r²SCAN puts the filled 5f levels of plutonium too high and the empty ones too low, so the real gap may be much wider than r²SCAN's."], "caution": "Some of these results are doubtful; see the notes after them.", "structure": {"cell": {"a": 6.822, "b": 11.881, "c": 8.082, "beta": 106.67}, "sites": [["Rb", "4g", 0, 0.1679, 0], ["Tm", "4h", 0, 0.3335, 0.5], ["Pu", "2c", 0, 0, 0.5], ["S", "4i", 0.2685, 0, 0.3127], ["S", "8j", 0.2282, 0.167, 0.6869]], "relaxed_in": "r²SCAN+rVV10", "starting_structure": "a calculated one from the Alexandria database"}, "values": {"magnetic_order_without_4f_moments": "antiferromagnetic", "kind_of_order_is_decided_in_this_method": true, "net_moment_without_4f_moments_μB_per_formula_unit": 0.0, "site_moments_without_4f_moments_μB": {"Pu": [3.98, -3.98], "S1": [0.04, -0.04], "S2": [0.03, -0.03]}, "list_of_orders": [{"order": "the ground state's order (spins opposed in all of the Pu–Pu pairs at 6.82 Å, half at 6.85 Å and all at 8.08 Å)", "energy_meV_per_magnetic_atom": -5.2}, {"order": "spins opposed in all of the Pu–Pu pairs at 6.82 Å, half at 6.85 Å and none at 8.08 Å", "energy_meV_per_magnetic_atom": -4.2}, {"order": "spins opposed in none of the Pu–Pu pairs at 6.82 Å, none at 6.85 Å and all at 8.08 Å", "energy_meV_per_magnetic_atom": 0.0}, {"order": "parallel spins", "energy_meV_per_magnetic_atom": 0}]}, "ground_state": {"method": "r²SCAN+rVV10", "program": "our DFT code", "energy_above_hull_meV_per_atom": 18}, "notes_on_the_results": {"notes": ["By their coarse meshes of k-points, the list's energies can be several meV off.", "Spins are opposed in all of the Pu–Pu pairs at 6.82 Å and in half at 6.85 Å. The spins form alternating (1 1 −1) layers, 5.3 Å apart. With its spins parallel, the net moment is 4.00 μB per formula unit, which counts the spin outside the spheres too.", "This is the lowest state found from six collinear starts. The list's distances and energies, per Pu, are from rougher runs with fewer k-points, on the structure relaxed from parallel spins. With the two compared states relaxed and with the full k-points, this state lies 9.2 meV per Pu below parallel spins. The list leaves out further states, from +0.3 up.", "In its magnetic order, a distortion strains the crystal by up to 0.4% and shifts atoms by up to 0.01 Å, which is averaged out in the structure that is given.", "A further run with spin–orbit coupling gave no result, since in it the electrons did not reach self-consistency."]}}